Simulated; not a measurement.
{"formula": "ScIrH3", "space_group": "Cmcm", "property": "band gap", "method": {"name": "HSE06, without phonons or spin–orbit coupling, but for the values that name the coupling", "program": "dft", "known_error": "In our tests HSE06 closed several narrow gaps, of up to 0.3 eV, and an optical one of 0.75 eV. A zero can also be false where the real crystal has a lower symmetry."}, "values": {"band_gap_eV": 0.0, "band_gap_with_spin_orbit_eV": 0.0}, "structure": {"cell": {"a": 3.684, "b": 10.816, "c": 4.439}, "sites": [["Sc", "4c", 0, 0.1235, 0.25], ["Ir", "4c", 0, 0.4159, 0.25], ["H", "4c", 0, 0.914, 0.25], ["H", "8f", 0, 0.308, 0.5127]], "relaxed_in": "r²SCAN", "starting_structure": "a calculated one, made by putting other elements into a structure from the Materials Project or the Crystallography Open Database and relaxing it with the learned potential PET-OMat"}, "ground_state": {"method": "r²SCAN", "program": "dft", "energy_above_hull_meV_per_atom": 0, "band_gap_eV": 0.0, "band_gap_with_spin_orbit_eV": 0.0, "magnetic_order": "none"}, "notes_on_the_results": {"notes": ["When HSE06 is made self-consistent with spin–orbit coupling, there is still no gap."]}, "run_times": {"this_property": ["HSE06 single point with band energies (10 atoms, 162 k-points, bands at 9 k-points): 13 s on 16 vCPUs (Intel Xeon).", "HSE06 single point (10 atoms, 162 k-points): 9 s on 16 vCPUs (Intel Xeon).", "r²SCAN+SOC single point with band energies (10 atoms, 270 k-points, with a search for the band edges over many further k-points): 10 s on 16 vCPUs (Intel Xeon).", "HSE06+SOC single point with band energies (10 atoms, 162 k-points, bands at 3 k-points): 2.4 min on 16 vCPUs (Intel Xeon).", "Together these used 47 vCPU-minutes."]}}